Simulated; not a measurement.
{"formula": "Zr8Ga4CN3", "space_group": "P-3m1", "property": "plasma frequency and Fermi velocity", "method": {"name": "r²SCAN", "program": "The DFT code and BoltzTraP2 26.3.1", "known_error": "In our tests on 28 metals, its plasma frequencies missed the measured ones by 13% in the median and were mostly too high, most of all in the magnets Fe and FeSn, at 1.7 and 2.6 times the measured."}, "notes": ["BoltzTraP2 interpolated the bands from 4256 irreducible k-points. The sums over the Fermi surface are at 300 K, without spin–orbit coupling. The plasma frequency is Drude's, unscreened. All electrons are taken to have one mean free path λ, which isn't calculated. Correlations that make electrons heavier are left out."], "structure": {"cell": {"a": 3.285, "c": 27.959}, "sites": [["Zr", "2d", "1/3", "2/3", 0.0456], ["Zr", "2d", "1/3", "2/3", 0.2067], ["Zr", "2d", "1/3", "2/3", 0.5451], ["Zr", "2d", "1/3", "2/3", 0.7035], ["Ga", "2d", "1/3", "2/3", 0.3757], ["Ga", "2d", "1/3", "2/3", 0.8733], ["C", "1a", 0, 0, 0], ["N", "1b", 0, 0, 0.5], ["N", "2c", 0, 0, 0.2511]], "relaxed_in": "r²SCAN", "starting_structure": "a calculated one, made by putting other elements into a structure from the Materials Project or the Crystallography Open Database and relaxing it with the learned potential PET-OMat"}, "values": {"plasma_frequency_eV": 3.28, "rms_fermi_velocity_1e5_m_per_s": 4.59, "resistivity_times_mean_free_path_1e-16_ohm_m2": 22.2, "lowest_plasma_frequency_eV": 2.59, "highest_plasma_frequency_eV": 3.57, "resistivity_times_mean_free_path_along_best_axis_1e-16_ohm_m2": 19.2, "resistivity_times_mean_free_path_along_worst_axis_1e-16_ohm_m2": 32.1}, "ground_state": {"method": "r²SCAN", "program": "dft", "energy_above_hull_meV_per_atom": 75, "magnetic_order": "none"}, "notes_on_the_results": {"notes": ["The plasma frequency is 3.57 eV in the ab plane and 2.59 along c, with a root mean square of 3.28. On their own k-mesh, these sums have 0.32 states per eV and atom at the Fermi level.", "The resistivity times λ is 19.2 × 10⁻¹⁶ Ω m² in the ab plane and 32.1 along c, with a harmonic mean of 22.2."]}, "run_times": {"this_property": ["r²SCAN single point with band energies, 13 runs (16 atoms, 225 k-points): from 7 s (bands at 48 k-points) to 1.9 min (bands at 1,064 k-points) on 16 vCPUs, summing to 9.6 min.", "BoltzTraP2, band interpolation and Boltzmann transport, 4 runs (16 atoms): from 3 s (12 bands, 48 irreducible k-points) to 16 s (13 bands, 1,593 irreducible k-points) on 4 vCPUs (Intel Xeon), summing to 27 s.", "BoltzTraP2, band interpolation and Boltzmann transport (16 atoms, 13 bands, 4,256 irreducible k-points): 80 s on 32 vCPUs (AMD EPYC).", "Together these used 3.3 vCPU-hours."]}}